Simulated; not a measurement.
{"formula": "Y2Rh6SiB", "space_group": "Fm-3m", "property": "orbital make-up of the electronic states", "method": {"name": "r²SCAN, with Löwdin's projections of the states", "program": "our DFT code", "known_error": "In our tests on 61 crystals, our DFT code and VASP agreed within 0.05 eV on a centre and 1 point on a share nine times in ten, but another choice of orbitals often changes a share by 10 to 60% of itself, and typically moves a centre by 0.1 eV, or by 0.3 for an early metal's d and 0.7 for a metal's p."}, "notes": ["Our DFT code projects the states on free atoms' orbitals, made orthogonal by Löwdin's method, and our own script averages over energy, so counts and shares are approximate.", "A shell's centre is the mean energy of the middle 80% of its filled states, over all its element's atoms, and its marks are the means around their 10% and 90% points. Its count includes its share of the bonds, so a formally empty shell has one too.", "Energies are from the Fermi level, and states are counted down to −12 eV, or −17 for Y 4d, Si 3p and B 2p. A shell may have gaps between its marks, so its centre is a mean and needn't be a level. Weight in a distant band can pull a mark far out, and the centre too.", "Densities of states are of both spins, and are converged to about 5%, except beside narrow peaks and in dips. Those at the Fermi level are averaged over about 0.1 eV, so beside a steep edge they take in its tail.", "The rest of the states lies in shells that aren't named, such as most elements' outer s, or in no orbital, as between the atoms. Most metals' empty p shells aren't projected on, so their neighbours' counts and shares take in part of that weight.", "The d shell of Y is wide enough to take in part of the neighbours' states, so its weight in the filled states and at the Fermi level can be too high."], "values": {"filled_shells": {"Y 4d": {"electrons_per_atom": 1.8, "centre_eV": -2.49, "lower_mark_eV": -4.6, "upper_mark_eV": -0.9}, "Rh 4d": {"electrons_per_atom": 8.4, "centre_eV": -2.43, "lower_mark_eV": -4.8, "upper_mark_eV": -0.8}, "Si 3p": {"electrons_per_atom": 2.6, "centre_eV": -4.17, "lower_mark_eV": -6.0, "upper_mark_eV": -1.4}, "B 2p": {"electrons_per_atom": 2.3, "centre_eV": -4.63, "lower_mark_eV": -6.1, "upper_mark_eV": -1.5}}, "states_at_the_fermi_level_per_eV_per_atom": 0.72, "mean_states_per_eV_per_atom_in_ranges_from_the_fermi_level": {"−1.5 to 0 eV": 1.14, "−0.3 to 0 eV": 0.8, "0 to 0.3 eV": 0.31, "0 to 1.5 eV": 0.34}, "shares_at_the_fermi_level_percent": {"Rh 4d": 96, "Y 4d": 1, "the rest": 3}, "states_at_the_fermi_level_per_eV_per_atom_of_its_element": {"Y 4d": 0.043, "Rh 4d": 1.14, "Si 3p": 0.016, "B 2p": 0.018}}, "structure": {"cell": {"a": 8.599}, "sites": [["Y", "8c", 0.25, 0.25, 0.25], ["Rh", "24e", 0.2615, 0, 0], ["Si", "4a", 0, 0, 0], ["B", "4b", 0.5, 0.5, 0.5]], "relaxed_in": "r²SCAN", "starting_structure": "a calculated one from the Alexandria database"}, "ground_state": {"method": "r²SCAN", "program": "our DFT code", "energy_above_hull_meV_per_atom": 98, "magnetic_order": "none"}, "notes_on_the_results": {"notes": ["Within 1.5 eV of the Fermi level the density of states, per eV and atom and averaged over about 0.1 eV, is highest (2.14) at −1.40 eV. It stays above half of that from −1.58 to −0.93 eV, which reaches beyond those 1.5 eV. Within 1.5 eV of the Fermi level it is lowest (0.028) at +0.60 eV."]}, "run_times": {"this_property": ["Our DFT code, r²SCAN single point with density of states (10 atoms, 7×7×7 k-mesh, 13×13×13 k-mesh for the density of states): 59 s on 4 vCPUs (Intel Xeon)."]}}